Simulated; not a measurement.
{"series": "Rh(Me-amd)* (Me-amd is N,N'-dimethylacetamidinate, C4H9N2), on the clean faces of conductors", "what_changes": "the face", "about": "These values are gathered from the members' own records, and the series may have further members that aren't given here. A pair of members is compared in the methods that have both. The methods disagree on it if two put it in opposite orders, each by more than any stated margin, and it's otherwise too close to tell if one is within that margin. Signs are counted likewise. A percentage is null where the mean size is within the margin. Agreement between methods doesn't show that they're right.", "quantities": [{"quantity": "the energy of Rh(solid) + 4 CH4(g) + 2 NH3(g) → Rh(Me-amd)* + 6.5 H2(g), in eV", "methods_and_checks": ["Plane-wave PAW DFT. rev-vdW-DF2 made the structures and vibrations, from starts that learned potentials proposed, and r²SCAN+rVV10, optB88-vdW and RPBE are single points on those structures. optB88-vdW is close kin to rev-vdW-DF2, so their agreement shows little, and RPBE has no dispersion, so it binds large fragments too weakly. A star marks what is adsorbed. Each fragment is alone in its cell on a clean face, where a film that grows is crowded and rough. Energies are electronic, with no zero-point energy unless they say so. Against 9 binding energies of H, O and small molecules on Ru, Rh and Ir, derived from measurements, the mean absolute error was 0.33 eV (29% of the mean size) in rev-vdW-DF2, 0.49 (43%) in r²SCAN+rVV10, 0.33 (29%) in optB88-vdW and 0.29 (25%) in RPBE. In rev-vdW-DF2, all of them were too strong. RPBE's error is mostly that of NH₃ and two alkanes, which it binds too weakly or not at all. In rev-vdW-DF2, 7 differences between them of over 0.2 eV (0.61 on average) were 25% off, and 100% had the right sign. So rev-vdW-DF2 missed our pass mark (0.2 eV and 25%, with differences under 50% off and 85% right in sign). Trends between faces are barely tested. No measured case had a halogen, a precursor or a large ligand, or was on Mo or a compound. In all 26 whole reactions that were checked against tabulated enthalpies (of metal halides, carbonyls and RuO₄), all four methods put the way from the gaseous precursor to the film too far uphill, by a mean 1.6 to 1.9 eV a molecule (47% to 57% of the mean size). Their spread doesn't show this error, and how it's shared among the steps is unknown."], "members": [{"member": "MnP-type RhSi(011)", "rev-vdW-DF2": 3.01, "r²SCAN+rVV10": 3.45, "optB88-vdW": 2.82, "RPBE": 4.8}, {"member": "Rh(111)", "rev-vdW-DF2": 4.47, "r²SCAN+rVV10": 4.84, "optB88-vdW": 4.28, "RPBE": 6.65}], "agreement": {"margin": 0.05, "all methods but RPBE": {"on_each_member's_sign": {"agree": 2, "disagree": 0}, "on_each_pair's_order": {"agree": 1, "disagree": 0}}, "all methods": {"on_each_member's_sign": {"agree": 2, "disagree": 0}, "on_each_pair's_order": {"agree": 1, "disagree": 0}}, "r²SCAN+rVV10 against rev-vdW-DF2": {"on_each_member's_sign": {"agree": 2, "disagree": 0}, "on_each_pair's_order": {"agree": 1, "disagree": 0}, "mean_difference": 0.405, "mean_absolute_difference_as_percent_of_the_mean_size": 10.8, "mean_absolute_difference_in_changes_between_members_as_percent_of_their_mean_size": 4.8}, "optB88-vdW against rev-vdW-DF2": {"on_each_member's_sign": {"agree": 2, "disagree": 0}, "on_each_pair's_order": {"agree": 1, "disagree": 0}, "mean_difference": -0.19, "mean_absolute_difference_as_percent_of_the_mean_size": 5.1, "mean_absolute_difference_in_changes_between_members_as_percent_of_their_mean_size": 0.0}, "RPBE against rev-vdW-DF2": {"on_each_member's_sign": {"agree": 2, "disagree": 0}, "on_each_pair's_order": {"agree": 1, "disagree": 0}, "mean_difference": 1.99, "mean_absolute_difference_as_percent_of_the_mean_size": 53.1, "mean_absolute_difference_in_changes_between_members_as_percent_of_their_mean_size": 26.7}}}]}